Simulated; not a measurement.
{"formula": "Sr3Ga2N4", "space_group": "C2/c", "property": "Seebeck coefficient against doping and temperature", "of": {"carriers": "electrons"}, "method": {"name": "Boltzmann equation at a constant relaxation time, on r²SCAN's bands with spin–orbit coupling", "program": "The DFT code and BoltzTraP2 26.3.1", "known_error": "In our only tests with gaps over 1 eV in r²SCAN, on three oxides and TiCoSb, whose gaps reach 2.2 eV, it fell short of all 14 measured coefficients, typically by a third."}, "notes": ["BoltzTraP2 interpolated the bands from 171 k-points that symmetry leaves distinct, and misses further points near the edges by about 3 meV.", "Each mass is that of one parabolic band with as many electrons and the same conductivity or Seebeck coefficient.", "The values without an axis are for grains of all orientations side by side. In so low a symmetry the axes are the conductivity's principal ones, which are found anew at each doping and temperature.", "While one sign of carrier conducts, the coefficient depends on how the relaxation time changes with energy, and not on its length. The second set of values has scattering in proportion to the density of states, which in doped crystals missed measurements by more, nearly always falling short, and sometimes had the wrong sign.", "Doping only moves the Fermi level in the static crystal's bands, which is crude at 10²¹ per cm³. Phonon drag and polarons are left out, and whether the crystal can be so doped or so heated isn't calculated.", "The remaining notes are on the crystal's structure and ground state.", "The gap in r²SCAN is typically 20 to 30% too narrow, by our tests."], "caution": "Some of these results are doubtful; see the notes after them.", "structure": {"cell": {"a": 11.239, "b": 8.712, "c": 5.76, "beta": 92.54}, "sites": [["Sr", "4e", 0, 0.1023, 0.25], ["Sr", "8f", 0.121, 0.3637, 0.5571], ["Ga", "8f", 0.2055, 0.1184, 0.9175], ["N", "8f", 0.1245, 0.3171, 0.0195], ["N", "8f", 0.1652, 0.073, 0.5866]], "relaxed_in": "r²SCAN", "starting_structure": "a calculated one from the Alexandria database"}, "values": {"net_doping_per_cm3": [1e+18, 1e+19, 1e+20, 1e+21], "seebeck_coefficient_microvolt_per_K": {"300 K": [-316, -138, -38, null], "600 K": [-408, -218, -76, null], "900 K": [-469, -276, -122, null]}, "seebeck_coefficient_with_scattering_by_density_of_states_microvolt_per_K": {"300 K": [-265, -97, -15, null], "600 K": [-352, -165, -26, null], "900 K": [-404, -212, -46, null]}, "seebeck_coefficient_by_axis_microvolt_per_K": {"best conducting": {"300 K": [-316, -138, -38, null], "600 K": [-408, -218, -73, null], "900 K": [-467, -273, -114, null]}, "second": {"300 K": [-316, -138, -38, null], "600 K": [-409, -219, -79, null], "900 K": [-472, -280, -129, null]}, "third": {"300 K": [-316, -138, -38, null], "600 K": [-407, -217, -77, null], "900 K": [-469, -276, -123, null]}}, "conductivity_over_relaxation_time_1e18_per_ohm_m_s": {"300 K": [0.11, 1.1, 8.6, null], "600 K": [0.1, 0.98, 8.1, null], "900 K": [0.09, 0.88, 7.1, null]}, "conductivity_over_relaxation_time_by_axis_1e18_per_ohm_m_s": {"best conducting": {"300 K": [0.12, 1.2, 9.8, null], "600 K": [0.11, 1.1, 9.1, null], "900 K": [0.1, 0.98, 7.8, null]}, "second": {"300 K": [0.11, 1.1, 9.1, null], "600 K": [0.11, 1.0, 8.5, null], "900 K": [0.095, 0.93, 7.6, null]}, "third": {"300 K": [0.09, 0.87, 6.9, null], "600 K": [0.083, 0.81, 6.5, null], "900 K": [0.074, 0.72, 5.8, null]}}, "fermi_level_above_the_conduction_band_bottom_eV": {"300 K": [-0.03, 0.06, 0.27, null], "600 K": [-0.11, 0.02, 0.26, null], "900 K": [-0.23, -0.04, 0.22, null]}, "conductivity_mass_in_electron_masses": {"300 K": [0.26, 0.27, 0.33, null], "600 K": [0.28, 0.29, 0.35, null], "900 K": [0.31, 0.32, 0.4, null]}, "seebeck_mass_in_electron_masses": {"300 K": [0.25, 0.25, 0.27, null], "600 K": [0.26, 0.26, 0.28, null], "900 K": [0.28, 0.28, 0.33, null]}, "highest_power_factor_over_relaxation_time_1e10_W_per_m_K2_s": {"300 K": 2.0, "600 K": 8.3, "900 K": 18}, "doping_at_that_power_factor_per_cm3": {"300 K": 4e+20, "600 K": 5e+20, "900 K": 7e+20}, "seebeck_coefficient_at_that_power_factor_microvolt_per_K": {"300 K": -32, "600 K": -62, "900 K": -87}, "with_a_coefficient_of_at_least_100_microvolt_per_K": {"highest_power_factor_over_relaxation_time_1e10_W_per_m_K2_s": {"300 K": 2.0, "600 K": 5.5, "900 K": 11}, "doping_at_that_power_factor_per_cm3": {"300 K": 1e+19, "600 K": 3e+19, "900 K": 2e+20}, "seebeck_coefficient_at_that_power_factor_microvolt_per_K": {"300 K": -136, "600 K": -136, "900 K": -101}}, "gap_of_these_bands_eV": 2.15}, "ground_state": {"method": "r²SCAN", "program": "dft", "energy_above_hull_meV_per_atom": 12, "magnetic_order": "none"}, "notes_on_the_results": {"notes": ["The bands have a gap of 2.15 eV, against a gap of 2.15 eV without spin–orbit coupling.", "Within 0.3 eV of their bottom, the conduction bands have minima at Γ (one valley).", "A null Seebeck coefficient at one doping is where the Fermi level would lie over 0.5 eV beyond the gap, which wasn't calculated.", "The highest power factor is sought among the dopings of 10¹⁷ to 10²¹ per cm³ that give the coefficient the carriers' own sign, and leave the Fermi level within 0.5 eV of the gap. At 300, 600 and 900 K it is still rising at one of those limits. At 300, 600 and 900 K its coefficient is under 100 μV/K in size, so the carriers' own conduction of heat would leave a poor thermoelectric.", "The remaining notes are on the crystal's structure and ground state.", "The crystal lies 12 meV per atom above another structure of this formula, one from the Materials Project in space group Pnna."]}, "run_times": {"this_property": ["r²SCAN+SOC single point with band energies, 3 runs (18 atoms, 30 k-points): from 30 s (bands at 44 k-points) to 61 s (bands at 93 k-points) on 16 vCPUs (Intel Xeon), summing to 2.5 min.", "BoltzTraP2, band interpolation and Boltzmann transport (18 atoms, 15 bands, 171 irreducible k-points): 6 s on 4 vCPUs (AMD EPYC).", "BoltzTraP2, band interpolation and search for valleys (18 atoms, 15 bands, 171 irreducible k-points): 3 s on 4 vCPUs (AMD EPYC).", "Together these used 40 vCPU-minutes."]}}